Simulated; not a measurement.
{"formula": "Mg4In3Sn2", "space_group": "P-1", "property": "relaxed structure and formation energy", "method": {"name": "r²SCAN", "program": "dft", "known_error": "On alloys and other crystals with few anions or none in our tests, it missed measured formation enthalpies by 0.05 eV per atom and volumes by 1.5% on average. Its competing phases and elements may have used any of our builds. Put on one zero, their energies agreed within 0.13 meV per atom in nine of ten, but about one magnetic run in fifty ended in another state."}, "notes": ["The values with spin–orbit coupling rest on a further run, with no atom moved. All the others leave it out.", "The hull is built from a list of measured and predicted phases of these elements, in the same method. Most of those were relaxed by a learned potential and then loosely by DFT, which in a few left the potential's cell as it was.", "The states at the Fermi level are averaged over about 0.1 eV.", "A label such as Mg1 counts that element's sites, in the structure's order.", "The formation energy is relative to hcp Mg, tetragonal In and grey Sn.", "Our list of phases has no other structure of this formula, so none was compared.", "r²SCAN puts grey tin, the reference for Sn, about 0.1 eV per atom too far below white tin, the metal (against the real difference in Mehl et al., arXiv:2010.07168). So a metal's formation energy can be about 0.1 eV too high for each Sn atom, as our fit to measured intermetallics also finds, with a wide scatter. That changes its energy above the hull only where elemental Sn is a competing phase."], "structure": {"cell": {"a": 4.472, "b": 5.411, "c": 9.919, "alpha": 101.96, "beta": 90.45, "gamma": 114.85}, "sites": [["Mg", "2i", 0.0052, 0.0064, 0.3316], ["Mg", "2i", 0.3347, 0.6664, 0.1117], ["In", "1a", 0, 0, 0], ["In", "2i", 0.3362, 0.6674, 0.4408], ["Sn", "2i", 0.3328, 0.6709, 0.7897]], "relaxed_in": "r²SCAN", "before_relaxation": {"source": "a calculated one from the Alexandria database", "space_group": "P-1", "cell": {"a": 4.622, "b": 5.479, "c": 9.718, "alpha": 101.27, "beta": 90.82, "gamma": 114.75}, "sites": [["Mg", "2i", 0.0037, 0.0058, 0.331], ["Mg", "2i", 0.3336, 0.6672, 0.1133], ["In", "1a", 0, 0, 0], ["In", "2i", 0.3398, 0.6737, 0.4427], ["Sn", "2i", 0.3323, 0.6669, 0.7863]]}}, "values": {"formation_energy_eV_per_atom": -0.083, "energy_above_hull_meV_per_atom": 91, "cohesive_energy_eV_per_atom": 2.37, "band_gap_eV": 0.0, "states_at_fermi_level_per_eV_per_atom": 0.38, "unenhanced_sommerfeld_coefficient_mJ_per_K2_per_mol_of_atoms": 0.91, "density_g_per_cm3": 5.32, "volume_Å3_per_atom": 23.54, "magnetic_order": "none", "formation_energy_with_spin_orbit_eV_per_atom": -0.084, "band_gap_with_spin_orbit_eV": 0.0, "states_at_fermi_level_with_spin_orbit_per_eV_per_atom": 0.39, "dimensions_of_bonding": 3, "is_polar": false, "nearest_neighbours_Å": {"Mg–Sn": 3.07, "Mg–In": 3.12}, "neighbours": {"Mg1": "6 In at 3.12 to 3.35 Å, 3 Sn (2 at 3.14 and 1 at 3.26 Å) and 3 Mg (1 at 3.28, 1 at 3.31 and 1 at 3.36 Å) [cuboctahedron]", "Mg2": "4 Sn at 3.07 to 3.20 Å, 4 In at 3.12 to 3.26 Å and 4 Mg (1 at 3.28, 1 at 3.29 and 2 at 3.31 Å)", "In1": "8 Mg at 3.12 to 3.28 Å and 4 Sn (2 at 3.21 and 2 at 3.24 Å) [cuboctahedron]", "In2": "6 Mg at 3.12 to 3.35 Å, 3 In (1 at 3.15, 1 at 3.17 and 1 at 3.21 Å) and 3 Sn (1 at 3.33, 1 at 3.37 and 1 at 3.46 Å) [cuboctahedron]", "Sn": "7 Mg at 3.07 to 3.26 Å and 5 In at 3.21 to 3.46 Å [cuboctahedron]"}, "lowest_mixture_of_other_formulas": [{"formula": "Mg2Sn", "space_group": "Fm-3m", "share_of_atoms": 0.667, "formation_energy_eV_per_atom": -0.26, "structure_is_from": "the Materials Project"}, {"formula": "In", "share_of_atoms": 0.333}], "energy_above_that_mixture_meV_per_atom": 91}, "notes_on_the_results": {"notes": ["DFT reaches this structure both by itself and after a learned potential has taken the relaxation's first steps. No distortion of lower symmetry was looked for, except any that an order of spins or orbitals brings, so the crystal may be unstable against one.", "No moments survive from a start with parallel spins."]}, "run_times": {"relaxation_and_ground_state": ["The learned potential PET-MAD, first guess at the structure, which DFT may not use (9 atoms): 12 s on 4 vCPUs (AMD EPYC).", "r²SCAN single point, 2 runs (9 atoms, 60 k-points, spin-polarised): 22 to 24 s each on 4 vCPUs (AMD EPYC).", "r²SCAN single point, 2 runs (9 atoms, 168 k-points, light settings): 6 s and 10 s (spin-polarised) on 16 vCPUs (AMD EPYC).", "r²SCAN relaxation, 3 runs (9 atoms): from 16 s (80 k-points, 8 steps) to 34 s (432 k-points, 6 steps) on 16 vCPUs (AMD EPYC), summing to 72 s.", "r²SCAN single point with band energies (9 atoms, 224 k-points, bands at 562 k-points): 14 s on 16 vCPUs (AMD EPYC).", "r²SCAN single point with density of states (9 atoms, 112 k-points, 896-point k-mesh for the density of states): 14 s on 16 vCPUs (AMD EPYC).", "r²SCAN+SOC single point with density of states (9 atoms, 112 k-points, 896-point k-mesh for the density of states): 51 s on 16 vCPUs (AMD EPYC).", "Together these used 48 vCPU-minutes."]}}